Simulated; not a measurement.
{"series": "Knocking atoms off bare W(110), then modified (added O: 4 in the cell, or 4.7 per nm²), along the normal", "what_changes": "the kicked atoms", "about": "These values are gathered from the members' own records, and the series may have further members that aren't given here. A pair of members is compared in the methods that have both. The methods disagree on it if two put it in opposite orders, each by more than any stated margin, and it's otherwise too close to tell if one is within that margin. Signs are counted likewise. A percentage is null where the mean size is within the margin. Agreement between methods doesn't show that they're right.", "quantities": [{"quantity": "the least kick that takes it off, in eV", "methods_and_checks": ["Molecular dynamics in r²SCAN in VASP, on few k-points, with each threshold found to within 3%. Where surfaces are compared, each has one site, chosen for its few bonds to the host, and beside a foreign atom if any is. It needn't be the easiest site. A group's atoms all get the same velocity, and the threshold for a recoil of just one of them could be quite different. A sample was searched again in other functionals. Three thresholds in r²SCAN were checked against electron-beam damage. A threshold's largest part is the energy to free an atom, which was checked by 24 elements' cohesive energies, without zero-point or spin–orbit terms. In r²SCAN those are a mean of 0.36 eV (6%) off, and the differences between elements 0.51 eV (25%), of which 94% have the right sign. The three thresholds meet the marks that were set beforehand, but those differences miss theirs, of 20%, so a comparison between elemental solids is rough."], "members": [{"member": "O from atom 60, with 3 bonds to W", "r²SCAN": 7.57}, {"member": "W from atom 54, with 12 bonds to O and W", "note": "It probably has to squeeze past another atom.", "r²SCAN": 12.2}, {"member": "WO from atom 54, with 13 bonds to O and W", "note": "W leaves. It probably has to squeeze past another atom. Its own record lists doubts.", "r²SCAN": 15.2}, {"member": "WO₂ from atom 54, with 14 bonds to W", "note": "W leaves.", "r²SCAN": 13.7}]}, {"quantity": "the frozen removal energy, in eV", "methods_and_checks": ["In VASP, on few k-points. The energy to take the kicked atoms far away with every atom frozen, theirs and the slab's, as single points on the r²SCAN structure. The slab and the free atoms are each neutral, and each the lowest that a few starting spins led to. The other methods start from r²SCAN's electronic states, and only rVV10 has long-range dispersion. Nothing relaxes, so it's more than a desorption energy. It can't be measured."], "members": [{"member": "O from atom 60, with 3 bonds to W", "r²SCAN": 7.44, "r²SCAN+rVV10": 7.54, "PBEsol": 8.01, "RPBE": 6.92}, {"member": "W from atom 54, with 12 bonds to O and W", "r²SCAN": 10.97, "r²SCAN+rVV10": 11.39, "PBEsol": 12.21, "RPBE": 10.0}, {"member": "WO from atom 54, with 13 bonds to O and W", "note": "Its own record lists doubts.", "r²SCAN": 13.37, "r²SCAN+rVV10": 13.87, "PBEsol": 14.27, "RPBE": 11.63}, {"member": "WO₂ from atom 54, with 14 bonds to W", "r²SCAN": 16.62, "r²SCAN+rVV10": 17.18, "PBEsol": 16.93, "RPBE": 14.01}], "agreement": {"margin": 0.1, "all methods": {"on_each_member's_sign": {"agree": 4, "disagree": 0}, "on_each_pair's_order": {"agree": 6, "disagree": 0}}, "r²SCAN+rVV10 against r²SCAN": {"on_each_member's_sign": {"agree": 4, "disagree": 0}, "on_each_pair's_order": {"agree": 6, "disagree": 0}, "mean_difference": 0.395, "mean_absolute_difference_as_percent_of_the_mean_size": 3.3, "mean_absolute_difference_in_changes_between_members_as_percent_of_their_mean_size": 4.9}, "PBEsol against r²SCAN": {"on_each_member's_sign": {"agree": 4, "disagree": 0}, "on_each_pair's_order": {"agree": 6, "disagree": 0}, "mean_difference": 0.755, "mean_absolute_difference_as_percent_of_the_mean_size": 6.2, "mean_absolute_difference_in_changes_between_members_as_percent_of_their_mean_size": 10.4}, "RPBE against r²SCAN": {"on_each_member's_sign": {"agree": 4, "disagree": 0}, "on_each_pair's_order": {"agree": 6, "disagree": 0}, "mean_difference": -1.46, "mean_absolute_difference_as_percent_of_the_mean_size": 12.1, "mean_absolute_difference_in_changes_between_members_as_percent_of_their_mean_size": 23.5}}}]}